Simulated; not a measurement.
{"material": "amorphous La₅₉Hf₂₉Al₁₂ oxide", "family": "amorphous high-κ oxides", "design": {"base": "La", "second": "Hf", "second_percent": 29, "third": "Al", "third_percent": 12, "fourth": null, "fourth_percent": 0, "nitrogen": 0}, "nominal_atomic_percent": {"Al": 4.54, "Hf": 10.96, "La": 22.31, "O": 62.19}, "method": "The learned potential PET-MAD-S 1.6 cooled 6 melts of about 100 atoms (starting temperature 4200 to 4500 K) at 92 to 290 K/ps, with its pressure corrected to DFT's, to 45% of their starting temperature, and then to 300 K in a few ps. r²SCAN+rVV10 then relaxed each glass's atoms and volume at 0 K. Springs kept the hot anions from pairing. So fast a quench leaves more disorder than a real glass has, and the composition may really crystallise or unmix. VASP then calculated the cells in r²SCAN+rVV10 at one k-point, without spin. A cell counts as relaxed if no force is over 0.15 eV/Å. A learned potential proposes how the ions follow a strain or a field, and directions in which it slides are pinned. That can leave one cell's modulus a fifth too high. The moduli are Voigt's averages, an upper bound. Neighbours are counted within 1.32 times the cation's usual distance to its three nearest anions, and their means are over the cations. The mean bond length averages each kind of bond's median. The formation energy is from the elements' crystals and molecules, whose runs had their own cutoff and k-meshes, with no correction. The electrons' responses are plain r²SCAN's. The spectrum is of independent electrons on a finer mesh, with the empty bands raised by HSE06's shift. Tauc's line is fitted where α is 30,000 to 200,000 per cm, and no gap is given where it ends well below the cells' lowest transitions. The index is at 633 nm, from ε∞ in a finite field, with that spectrum's dispersion.", "check_against_measurements": {"summary": "Against measurements on dense films and bulk glasses of oxides and oxynitrides, this method's mean error, and its root-mean-square error in a change, were: density 1% low and 5% (45 cases); Young's modulus 18% low and 21% (29 cases); index 1% high and 3% (34 cases); dielectric constant κ 3% low and 37% (76 cases); Tauc gap 13% low and 23% (31 cases, and 1 with no value). Over amorphous materials of all sorts, they were 1% high and 2% for 50 bond lengths, and 1% high and 13% for 53 coordination numbers. No formation energy or thermal conductivity was compared.", "properties": {"density": {"bar": "met", "least_change_taken_as_resolved": "12%"}, "Young's modulus": {"bar": "missed, with an error in a change of 21% (23% among films), against a bar of 11% and 64% for predicting no change", "least_change_taken_as_resolved": "26%"}, "refractive index": {"bar": "missed, with an error in a change of 4.1% among films, against a bar of 3.5% and 19% for predicting no change", "least_change_taken_as_resolved": "7%"}, "dielectric constant κ": {"bar": "missed, with an error in a change of 37% (45% among films), against a bar of 15% and 90% for predicting no change", "least_change_taken_as_resolved": "57%"}, "Tauc gap": {"bar": "missed, with an error in a change of 23%, against a bar of 9% and 39% for predicting no change", "least_change_taken_as_resolved": "26%"}, "mean bond length": {"bar": "missed, with an error in a change of 2.7% among films, against a bar of 2% and 22% for predicting no change", "least_change_taken_as_resolved": "4%"}, "mean coordination number": {"bar": "missed, with an error in a change of 13% (15% among films), against a bar of 10% and 69% for predicting no change", "least_change_taken_as_resolved": "17%"}}}, "known_limit": "In the comparison with measurements, five of nine films with much La or Zr had a calculated κ of 1.6 to 1.8 times the measured one, though two of LaLuO₃ had a third too little. So a rise in κ that comes from adding either may not be real.", "density_g_per_cm3": {"mean": 6.828, "standard_error": 0.078, "cells": 6}, "youngs_modulus_gpa": {"mean": 101.361, "standard_error": 5.003, "cells": 6}, "refractive_index": {"mean": 2.035, "standard_error": 0.01, "cells": 4}, "static_dielectric_constant": {"mean": 21.083, "standard_error": 0.915, "cells": 4}, "tauc_gap_ev": {"mean": 5.389, "standard_error": 0.017, "cells": 4}, "mean_coordination": {"mean": 6.298, "standard_error": 0.062, "cells": 6}, "mean_bond_length_angstrom": {"mean": 2.321, "standard_error": 0.007, "cells": 6}, "formation_energy_ev_per_atom": {"mean": -3.697, "standard_error": 0.008, "cells": 6}, "reuss_lower_bound_on_youngs_modulus_gpa": 93.447, "neighbours": {"Al": {"O": {"number": 4.222, "median_distance_angstrom": 1.776}}, "Hf": {"O": {"number": 5.939, "median_distance_angstrom": 2.082}}, "La": {"O": {"number": 6.889, "median_distance_angstrom": 2.488}}, "O": {"Al": {"number": 0.304, "median_distance_angstrom": 1.776}, "Hf": {"number": 1.045, "median_distance_angstrom": 2.082}, "La": {"number": 2.48, "median_distance_angstrom": 2.488}}}, "spectrum": {"note": "Near and below the gap it includes the defect states that so fast a quench leaves.", "photon_energy_ev": [4.4, 4.9, 5.4, 5.9, 6.4, 6.9, 7.4, 7.9, 8.4], "epsilon_2": [0.0, 0.0, 0.042, 0.408, 1.47, 3.215, 4.486, 4.565, 4.538]}, "notes_on_the_results": {"remarks": ["1 of the 6 melts showed Bragg peaks at first, and ended amorphous only when cooled again, faster.", "HSE06's highest filled and lowest empty levels at Γ, which may be a defect's, lie 5.19, 5.14, 5.11, 5.05 eV apart in the cells. It puts the six levels on each side of the gap 1.12 eV further apart, on average, than r²SCAN does.", "Tauc's line is fitted to the cells' mean r²SCAN spectrum of independent electrons, raised by that much, where α is 30,000 to 200,000 cm⁻¹. α first reaches 10,000 cm⁻¹ at 5.55 eV and 100,000 cm⁻¹ at 6.15 eV.", "The cells' own indices are 2.008, 2.042, 2.035, 2.056, and those cells' mean density is 6.878 g/cm³."]}, "run_times": ["melt and quench on the learned potential PET-MAD-S 1.6, 6 runs (98 to 103 atoms): 5,040 to 12,288 s each on 4 vCPUs (Intel Xeon).", "r²SCAN+rVV10 relaxation in VASP, 6 runs (98 to 103 atoms): 616 to 4,228 s each on 16 vCPUs (AMD EPYC, Intel Xeon).", "r²SCAN response to a field in VASP, 4 runs (98 to 103 atoms): 1,435 to 3,027 s each on 16 vCPUs (AMD EPYC, Intel Xeon).", "r²SCAN+rVV10 force constants in VASP, 4 runs (98 to 103 atoms): 805 to 1,762 s each on 16 vCPUs (AMD EPYC).", "r²SCAN+rVV10 elastic constants in VASP, 6 runs (98 to 103 atoms): 1,482 to 2,753 s each on 16 vCPUs (AMD EPYC, Intel Xeon).", "HSE06 levels in VASP, 4 runs (98 to 103 atoms): 347 to 615 s each on 16 vCPUs (AMD EPYC, Intel Xeon).", "r²SCAN optical spectrum in VASP, 4 runs (98 to 103 atoms): 705 to 1,487 s each on 16 vCPUs (AMD EPYC, Intel Xeon)."]}